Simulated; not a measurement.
{"formula": "Cs3Ga3V4O16", "space_group": "P-1", "property": "spin–orbit splittings at the band edges", "method": {"name": "r²SCAN with spin–orbit coupling", "program": "dft", "known_error": "In our tests on 11 semiconductors with no atom heavier than tellurium, r²SCAN's split-off energies were typically 5% under the measured ones (in Carrier and Wei, arXiv:cond-mat/0403409), while its gaps are usually too narrow, and its spin splittings have had only one test against measurement (Sakano et al., arXiv:1205.3005)."}, "notes": ["The bands, and so the gap, were made self-consistent with spin–orbit coupling, with no atom moved.", "The crystal has an inversion, which with time reversal keeps every level twofold, so no band's spins are split.", "Coordinates of k are in the reciprocal axes of the conventional cell.", "The remaining notes are on the crystal's structure and ground state.", "In a chromate or an alkali metal's vanadate, the gap in r²SCAN can be too wide, as four were by 15 to 23% in our tests."], "structure": {"cell": {"a": 5.042, "b": 7.418, "c": 11.678, "alpha": 102.65, "beta": 90.08, "gamma": 95.8}, "sites": [["Cs", "1a", 0, 0, 0], ["Cs", "2i", 0.1289, 0.7376, 0.4834], ["Ga", "1e", 0.5, 0.5, 0], ["Ga", "2i", 0.0074, 0.5524, 0.1313], ["V", "2i", 0.4741, 0.14, 0.7695], ["V", "2i", 0.488, 0.6761, 0.7632], ["O", "2i", 0.1797, 0.5541, 0.7477], ["O", "2i", 0.1971, 0.6214, 0.9956], ["O", "2i", 0.2081, 0.7619, 0.2366], ["O", "2i", 0.3005, 0.2894, 0.8733], ["O", "2i", 0.3159, 0.3974, 0.1344], ["O", "2i", 0.3398, 0.1067, 0.639], ["O", "2i", 0.375, 0.3576, 0.3642], ["O", "2i", 0.4657, 0.9221, 0.8143]], "relaxed_in": "r²SCAN", "starting_structure": "a guess, made by putting other elements into another crystal's structure, and relaxing or resizing it with learned potentials"}, "values": {"r²SCAN_gap_without_the_coupling_eV": 3.19, "r²SCAN_gap_with_the_coupling_eV": 3.19, "valence_top_at": "near k = (0.25, 0, −0.33)", "conduction_bottom_at": "near k = (0.25, 0.42, −0.17)", "valence_spin_splitting_meV": 0, "valence_spin_splitting_coefficient_α_eV_Å": 0, "conduction_spin_splitting_meV": 0, "conduction_spin_splitting_coefficient_α_eV_Å": 0}, "ground_state": {"method": "r²SCAN", "program": "dft", "energy_above_hull_meV_per_atom": 0, "magnetic_order": "none"}, "notes_on_the_results": {"notes": ["Without the coupling, neither edge is a threefold level that lies clear of the other bands, so no split-off energy is given."]}, "run_times": {"this_property": ["r²SCAN+SOC single point with band energies (26 atoms, 24 k-points, with a search for the band edges over many further k-points): 37 s on 16 vCPUs (Intel Xeon)."]}}